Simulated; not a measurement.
{"step": "Ni(CO)4* → Ni(CO)3* + CO*", "covered_by": "H*, 6 in the cell, or 5.2 a nm²", "face": "NiSi₂(111)", "about": "Part of a network of reactions for the thermal atomic layer deposition of NiSi2 on itself. The slab was cut from the crystal at rev-vdW-DF2's lattice (a = 5.437 Å), and is 10.9 Å thick, with its lowest 50% of atoms held and Si outermost. In rev-vdW-DF2 it had the lowest surface energy of 18 endings of 9 low-index faces that aren't polar, each in its smallest cell, at chemical potentials midway between those of the film's equilibria with its two neighbouring solids. In rev-vdW-DF2's tests of this slab with Cl, CO and an adatom, a finer k-mesh than the energies' moved an energy of adsorption by up to 0.02 eV (2.5%), a wider cell (where the site was the same) by 0.009 eV (1.1%), and more held layers by 0.01 eV (1.2%), where the percentages are of those energies' mean size.", "method": "Plane-wave PAW DFT in our DFT code. rev-vdW-DF2 made the structures and vibrations, from starts that learned potentials proposed, and r²SCAN+rVV10, optB88-vdW and RPBE are single points on those structures. optB88-vdW is close kin to rev-vdW-DF2, so their agreement shows little. RPBE has no dispersion, so it binds large fragments too weakly, to the slab and to each other. A star marks what is adsorbed. Energies are electronic, with no zero-point energy unless they say so. PET-MAD ran with D3 dispersion. The slab is Ni36Si72, with its lowest 54 atoms held, in a cell of 1.15 nm² by 30 Å, with a dipole correction. Its k-mesh is 2×2 shifted for structures and 3×3 shifted for energies, which are extrapolated from a Gaussian smearing of 0.2 eV. Each energy had a search for lower electronic states. rev-vdW-DF2's also tested for a magnet, and the other methods have spin only where it found one. In a bond or a structure the slab's atoms are marked (s) and the layer's (l), and z is from the slab's highest atom under the layer alone. Atoms count as bonded within 1.22 times the sum of their covalent radii plus 0.1 Å, and hollows of different stacking aren't told apart. Wavenumbers are with the slab held still, so by the reduced mass the stretch of a bond to one of its atoms is too low, by up to about half where that atom is much the lighter. The layer is held still too, so the stretch of a heavy atom's bond to one of its light atoms can be several times too low. The layer's copies are spectators, and whatever the equation names is added to them. Every structure has that same count, which stay whole on the slab but are arranged anew, and its energy is taken against the layer alone, as its own search arranged it, which needn't be the lowest way. What is added can squeeze the spectators into the rest of a small cell, which can cost more than on a wide face at this coverage. Only a metal atom that is added, bare or in a complex, may bond to spectators, and not if one of its ligands is their like. Any other bond to one counts as another species, and so as another step. Whether such a layer would form, or last at a process's temperature, isn't tested here. Each reactant and product is at its lowest found, in a cell of its own with the whole layer. But Ni(CO)4* was sought by landing the free molecule, so a lower form may lie behind a barrier. A path may pass through such a form, and the values still count from the given one.", "the_layer_alone_in_rev-vdW-DF2": {"copies_by_their_bonds": {"H to 1 Si": 6}}, "search": "The learned potential PET-MAD began 18 scans and 40 guesses with the bonds half made, tried tops in 64 further arrangements of the spectators, and refined the lowest. DFT tried 3 of its lowest paths, and a lower one may exist. Moves between sites, of the spectators too, are taken to be faster than the step.", "known_errors": ["Against 15 barriers of small molecules on Ru, Rh, Ir and NiAl, derived from measurements (three are those of functionals that match molecular beams, one of them RPBE), the mean absolute error was 0.41 eV (46% of the mean size) in rev-vdW-DF2, 0.50 (55%) in r²SCAN+rVV10, 0.35 (39%) in optB88-vdW and 0.16 (18%) in RPBE. On average rev-vdW-DF2 put the 7 from the gas 0.56 eV (77%) too low, the 5 splittings on the surface 0.29 eV (31%) too low and the 3 recombinations 0.28 eV (22%) too high. In rev-vdW-DF2, 29 differences between them of over 0.2 eV (0.87 on average) were 58% off, and 86% had the right sign. So rev-vdW-DF2 missed our pass mark (0.2 eV and 25%, with differences under 50% off and 85% right in sign). RPBE met it. Trends between faces are barely tested. No measured case had a halogen, a precursor or a large ligand, or was on Mo or a silicide.", "In all 26 whole reactions that were checked against tabulated enthalpies (of metal halides, carbonyls and RuO₄), all four methods put the way from the gaseous precursor to the film too far uphill, by a mean 1.6 to 1.9 eV a molecule (47% to 57% of the mean size). Their spread doesn't show this error, and how it's shared among the steps is unknown.", "That check is of clean faces. Among spectators only two values were checked, water's binding among O on Ru and CO's barrier to burning among O on Rh (with 0.44 of a layer, against the measured 0.5), and the mean absolute error was 0.18 eV (20% of the mean size) in rev-vdW-DF2, 0.33 (37%) in r²SCAN+rVV10, 0.18 (21%) in optB88-vdW and 0.27 (30%) in RPBE. These are too few for a pass.", "A lower arrangement may exist. A fragment that is no step's reactant has seldom had such a start.", "Of 161 random states and tops on covered faces, a search twice as long from another seed found one lower by over 0.1 eV for 29 (18%), by 1.12 eV at most, and only a higher one for 25. It found one for 1 of the 2 that had none.", "In 14 random cases with no spin in the narrower cells, VASP's r²SCAN+rVV10 gave the saddles' heights over their two ends within 0.008 eV of this program's on average (1.0% of their mean size), and 0.04 eV at worst."], "outcome": "The top is a saddle that was converged on DFT's forces, with a negative curvature along its mode. DFT relaxations from its two sides gave the structures before and after it. Those could stop at 0.05 eV/Å, so either may be a shelf and no true minimum.", "top_above_the_reactants_eV": {"covered": {"rev-vdW-DF2": 0.37, "r²SCAN+rVV10": 0.24, "optB88-vdW": 0.47, "RPBE": 0.95, "range": "0.71 eV, 140% of their mean size (0.23 eV without RPBE)"}, "clean": {"rev-vdW-DF2": 0.44, "r²SCAN+rVV10": 0.42, "optB88-vdW": 0.51, "RPBE": 0.98}}, "top_above_the_free_molecule_eV": {"covered": {"rev-vdW-DF2": 0.0, "r²SCAN+rVV10": -0.16, "optB88-vdW": -0.03, "RPBE": 1.15, "range": "1.31 eV, 391% of their mean size (0.16 eV without RPBE)", "signs": "differ, but only by RPBE's"}, "clean": {"rev-vdW-DF2": 0.07, "r²SCAN+rVV10": -0.01, "optB88-vdW": 0.01, "RPBE": 1.18}}, "rise_of_the_top_from_the_clean_face_eV": {"rev-vdW-DF2": -0.06, "r²SCAN+rVV10": -0.15, "optB88-vdW": -0.04, "RPBE": -0.03, "range": "0.12 eV, of values near zero (0.11 eV without RPBE)", "signs": "too near zero to tell"}, "rates": {"about": "By transition-state theory, at kT/h over the highest in free energy of the top and the two sides, with no tunnelling, diffusion or count of equivalent paths. Where two fragments meet, a constant is per site, and is to be multiplied by both coverages. The adsorbate's atoms vibrate harmonically on a rigid slab, with imaginary modes and those under 50 cm⁻¹ raised to that, which understates the entropy of what is loosely bound. They leave out the layer's own vibrations and the entropy of its arrangements. The products apart have no energy here, so no rise to them is counted.", "°C": [200, 300, 400], "forward": {"rev-vdW-DF2_zero_point_change_to_the_top_eV": -0.05, "rev-vdW-DF2_prefactor_over_the_top_at_300_°C_per_s": "3.1e+11", "log10_rate_constant_per_s": {"rev-vdW-DF2": [8.0, 8.7, 9.1], "r²SCAN+rVV10": [9.4, 9.8, 10.0], "optB88-vdW": [7.0, 7.8, 8.4], "RPBE": [1.8, 3.5, 4.7], "range": [7.6, 6.3, 5.3], "range_without_RPBE": [2.4, 2.0, 1.6]}}, "from_the_gas": {"about": "Of an ideal gas that is trapped at every collision, and then either leaves or takes this step, on 15 sites a nm². It assumes a free way to where the path begins, which may be a ready hole in the layer, so the real chance may be orders of magnitude lower.", "collisions_per_site_and_s_at_10_Pa": [6200.0, 5600.0, 5200.0], "log10_chance_per_collision_if_the_way_in_is_free": {"rev-vdW-DF2": [-4.8, -4.6, -4.5], "r²SCAN+rVV10": [-3.0, -3.2, -3.3], "optB88-vdW": [-4.4, -4.3, -4.2], "RPBE": [-17.0, -14.7, -13.1], "range": [14.0, 11.5, 9.8], "range_without_RPBE": [1.8, 1.4, 1.2]}}}, "in_rev-vdW-DF2": {"apart": {"Ni(CO)4*": "it lies clear of the slab"}, "along_the_path": {"before": {"eV_against_the_top_on_the_structures_mesh": -0.01, "parting_Ni1–C2_Å": 2.05, "bonded": "Ni to 2 Si; C to 1 Si (×2)"}, "top": {"eV_against_the_top_on_the_structures_mesh": 0.0, "parting_Ni1–C2_Å": 2.24, "bonded": "Ni to 1 Ni and 2 Si; C to 1 Si (×2)"}, "after": {"eV_against_the_top_on_the_structures_mesh": -0.55, "parting_Ni1–C2_Å": 3.93, "bonded": "Ni to 1 Ni and 1 Si; C to 1 Ni and 1 Si"}}, "at_the_top": {"bonds_to_the_slab_Å": {"Ni1–Si(s)": [2.69, 2.75], "Ni1–Ni(s)": [2.74], "C2–Si(s)": [1.88], "C6–Si(s)": [1.97]}, "own_bonds_Å": {"Ni1–C2": 2.24, "C2–O3": 1.17, "Ni1–C4": 1.79, "C4–O5": 1.15, "Ni1–C6": 1.99, "C6–O7": 1.18, "Ni1–C8": 1.8, "C8–O9": 1.15}, "bader_charge_e": -1.04, "bader_charges_e": {"Ni1": 0.45, "C2": 0.42, "O3": -1.05, "C4": 0.97, "O5": -1.09, "C6": 0.46, "O7": -1.05, "C8": 0.95, "O9": -1.1}, "work_function_eV": {"the_layer_alone": 4.86, "with_it": 5.11}, "wavenumbers_cm-1": "89i 28 41 45 70 76 83 87 102 114 194 248 288 309 318 343 365 383 415 435 449 472 478 1804 1828 2005 2042", "to_the_nearest_spectators_Å": ["C4–H(l) 2.54", "O3–H(l) 3.17", "C6–H(l) 3.56"], "structure_Å": "Ni1 0.00 0.00 1.89; C2 -1.36 -1.78 1.84; O3 -1.79 -2.32 2.79; C4 1.08 -0.85 3.05; O5 1.69 -1.33 3.89; C6 0.92 1.76 1.95; O7 1.34 2.42 2.83; C8 -1.46 0.79 2.59; O9 -2.27 1.23 3.28; Ni(s) 0.67 -0.44 -0.73; Si(s) -1.24 -1.53 -0.02; Si(s) 0.69 1.79 0.00; H(l) 2.87 -1.68 1.46; H(l) -3.15 -4.86 1.47; H(l) 4.45 1.82 1.48"}}, "notes": ["In RPBE the reactant lies above the free molecule at this structure, so barriers and rates from that state mean little there."], "doubts": ["The barrier to getting through the layer from the gas has no estimate here, and may be what limits this step.", "Some of these results are doubtful; see the notes after them."], "notes_on_the_results": {"doubts": ["In rev-vdW-DF2 1 of 4 starts of Ni(CO)4* didn't stay as they were. The lowest of those became Ni(CO)3* + CO*, 0.38 eV below the given state, which may be short-lived."]}, "run_times": ["a search for a fragment's layers with the learned potential PET-MAD (135 atoms): 2,853 s on 16 vCPUs (AMD EPYC).", "anneals by molecular dynamics, and relaxations with a learned potential, and not DFT (114 atoms): 107 s on one shared H100.", "relaxations with a learned potential, and not DFT (114 atoms): 1 s on one shared H100.", "rev-vdW-DF2 relaxation of a slab in our DFT code, 4 runs (114 atoms): 42 to 76 s each on 16 vCPUs (AMD EPYC).", "rev-vdW-DF2 single point on a slab in our DFT code, with a search for lower electronic states, 4 runs (114 to 123 atoms): 54 to 462 s each on 16 vCPUs (AMD EPYC, Intel Xeon).", "a search for a fragment's poses with the learned potential PET-MAD (117 atoms): 2,075 s on 16 vCPUs (Intel Xeon).", "a search for a step's saddles with the learned potential PET-MAD, 2 runs (117 to 123 atoms): 1,694 to 3,705 s each on 16 vCPUs (AMD EPYC, Intel Xeon).", "a search for a fragment's poses among spectators with the learned potential PET-MAD (123 atoms): 652 s on 16 vCPUs (Intel Xeon).", "rev-vdW-DF2 search for a saddle and its ends in our DFT code, with the learned potential PET-MAD choosing the steps (123 atoms): 2,470 s on 16 vCPUs (Intel Xeon).", "r²SCAN+rVV10 single point on a slab in our DFT code, with a search for lower electronic states, 2 runs (114 to 123 atoms): 280 to 431 s each on 16 vCPUs (Intel Xeon).", "optB88-vdW single point on a slab in our DFT code, with a search for lower electronic states, 2 runs (114 to 123 atoms): 88 to 115 s each on 16 vCPUs (Intel Xeon).", "RPBE single point on a slab in our DFT code, with a search for lower electronic states, 2 runs (114 to 123 atoms): 90 to 103 s each on 16 vCPUs (Intel Xeon).", "rev-vdW-DF2 force constants of an adsorbate by finite differences in our DFT code, 2 runs (123 atoms): 876 to 1,058 s each on 16 vCPUs (Intel Xeon)."]}